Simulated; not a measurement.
{"formula": "K2LiVO4", "space_group": "C2/m", "property": "shifts of the vibrations at Γ with pressure", "method": {"name": "harmonic modes at Γ, from force constants by perturbation theory in r²SCAN, in cells with 2% less and more volume, with the shape and atoms relaxed", "program": "The DFT code, with our own scripts for the modes and their slopes", "known_error": "In our tests on 14 insulators without moments, half of 62 measured slopes, all under 10 cm⁻¹ per GPa, were met within 0.4, and nine in ten within 1.1."}, "notes": ["A Grüneisen parameter is −d ln ν/d ln V, and a slope is that times the frequency over the bulk modulus, both at zero pressure and 0 K.", "Under 50 cm⁻¹ neither a Grüneisen parameter nor a slope counts as a value, since a small error in the forces can change them much.", "In our tests, two codes' Grüneisen parameters differed by up to 0.15 for lines above 170 cm⁻¹, and mostly by up to 0.4 for those from 90 to 150, and none under 90 was compared. For a line near 90 cm⁻¹ that pressure softens fast, they were −5.9 and −4.4.", "Polar modes are taken at their transverse frequencies.", "The cell's angles change too, so the axes' changes needn't add up to the volume's.", "The remaining notes are on the crystal's structure and ground state.", "In a chromate or an alkali metal's vanadate, the gap in r²SCAN can be too wide, as four were by 15 to 23% in our tests."], "structure": {"cell": {"a": 8.368, "b": 7.68, "c": 7.479, "beta": 90.34}, "sites": [["K", "4g", 0, 0.2154, 0], ["K", "4i", 0.299, 0, 0.3245], ["Li", "4h", 0, 0.1765, 0.5], ["V", "4i", 0.2875, 0, 0.7444], ["O", "4i", 0.0975, 0, 0.6567], ["O", "4i", 0.279, 0, 0.9728], ["O", "8j", 0.1123, 0.3193, 0.3282]], "relaxed_in": "r²SCAN", "starting_structure": "a measured one from the Crystallography Open Database"}, "values": {"highest_mode_slope_cm-1_per_GPa": 5.7, "highest_mode_gruneisen_parameter": 0.26, "least_gruneisen_parameter_of_modes_from_50_cm-1": null, "modes": [{"frequency_cm-1": 50, "symmetry": "Bg", "allowed_in": "Raman", "gruneisen_parameter": null, "slope_cm-1_per_GPa": null, "kinetic_energy_and_motion": "K 57%, O 36%"}, {"frequency_cm-1": 67, "symmetry": "Bg", "allowed_in": "Raman", "gruneisen_parameter": 3.1, "slope_cm-1_per_GPa": 5.3, "kinetic_energy_and_motion": "O 48%, K 39%"}, {"frequency_cm-1": 85, "symmetry": "Ag", "allowed_in": "Raman", "gruneisen_parameter": 2.5, "slope_cm-1_per_GPa": 5.3, "kinetic_energy_and_motion": "O 71%, V 25%; shifts VO₄ groups"}, {"frequency_cm-1": 91, "symmetry": "Bu", "allowed_in": "infrared", "gruneisen_parameter": null, "slope_cm-1_per_GPa": null, "kinetic_energy_and_motion": "O 56%, K 38%"}, {"frequency_cm-1": 99, "symmetry": "Ag", "allowed_in": "Raman", "gruneisen_parameter": 2.0, "slope_cm-1_per_GPa": 4.9, "kinetic_energy_and_motion": "K 97%"}, {"frequency_cm-1": 103, "symmetry": "Au", "allowed_in": "infrared", "gruneisen_parameter": 3.4, "slope_cm-1_per_GPa": 8.7, "kinetic_energy_and_motion": "K 88%"}, {"frequency_cm-1": 110, "symmetry": "Bg", "allowed_in": "Raman", "gruneisen_parameter": 3.0, "slope_cm-1_per_GPa": 8.2, "kinetic_energy_and_motion": "O 49%, K 41%"}, {"frequency_cm-1": 110, "symmetry": "Bu", "allowed_in": "infrared", "gruneisen_parameter": 1.5, "slope_cm-1_per_GPa": 4.1, "kinetic_energy_and_motion": "K 88%"}, {"frequency_cm-1": 117, "symmetry": "Bg", "allowed_in": "Raman", "gruneisen_parameter": 1.4, "slope_cm-1_per_GPa": 4.2, "kinetic_energy_and_motion": "K 63%, O 28%"}, {"frequency_cm-1": 124, "symmetry": "Au", "allowed_in": "infrared", "gruneisen_parameter": 1.1, "slope_cm-1_per_GPa": 3.3, "kinetic_energy_and_motion": "K 45%, O 45%"}, {"frequency_cm-1": 138, "symmetry": "Au", "allowed_in": "infrared", "gruneisen_parameter": 1.2, "slope_cm-1_per_GPa": 4.1, "kinetic_energy_and_motion": "O 70%, K 26%; turns VO₄ groups"}, {"frequency_cm-1": 140, "symmetry": "Ag", "allowed_in": "Raman", "gruneisen_parameter": 1.5, "slope_cm-1_per_GPa": 5.3, "kinetic_energy_and_motion": "K 68%, V 16%, O 16%"}, {"frequency_cm-1": 145, "symmetry": "Bg", "allowed_in": "Raman", "gruneisen_parameter": 2.8, "slope_cm-1_per_GPa": 10.0, "kinetic_energy_and_motion": "O 48%, K 34%, V 16%"}, {"frequency_cm-1": 148, "symmetry": "Bu", "allowed_in": "infrared", "gruneisen_parameter": 2.5, "slope_cm-1_per_GPa": 9.1, "kinetic_energy_and_motion": "K 49%, O 42%"}, {"frequency_cm-1": 150, "symmetry": "Ag", "allowed_in": "Raman", "gruneisen_parameter": 1.1, "slope_cm-1_per_GPa": 4.1, "kinetic_energy_and_motion": "K 79%, O 18%"}, {"frequency_cm-1": 164, "symmetry": "Bg", "allowed_in": "Raman", "gruneisen_parameter": 0.5, "slope_cm-1_per_GPa": 2.0, "kinetic_energy_and_motion": "K 63%, O 35%"}, {"frequency_cm-1": 169, "symmetry": "Ag", "allowed_in": "Raman", "gruneisen_parameter": 2.4, "slope_cm-1_per_GPa": 10.1, "kinetic_energy_and_motion": "O 63%, K 19%, V 18%"}, {"frequency_cm-1": 170, "symmetry": "Au", "allowed_in": "infrared", "gruneisen_parameter": 1.08, "slope_cm-1_per_GPa": 4.6, "kinetic_energy_and_motion": "O 100%; turns VO₄ groups"}, {"frequency_cm-1": 170, "symmetry": "Bu", "allowed_in": "infrared", "gruneisen_parameter": 0.56, "slope_cm-1_per_GPa": 2.4, "kinetic_energy_and_motion": "K 85%"}, {"frequency_cm-1": 180, "symmetry": "Bu", "allowed_in": "infrared", "gruneisen_parameter": 1.75, "slope_cm-1_per_GPa": 7.9, "kinetic_energy_and_motion": "K 58%, O 30%"}, {"frequency_cm-1": 203, "symmetry": "Ag", "allowed_in": "Raman", "gruneisen_parameter": 1.77, "slope_cm-1_per_GPa": 9.0, "kinetic_energy_and_motion": "O 40%, V 30%, K 30%; shifts VO₄ groups"}, {"frequency_cm-1": 316, "symmetry": "Bu", "allowed_in": "infrared", "gruneisen_parameter": 0.3, "slope_cm-1_per_GPa": 2.4, "kinetic_energy_and_motion": "O 96%; bends VO₄ groups"}, {"frequency_cm-1": 325, "symmetry": "Au", "allowed_in": "infrared", "gruneisen_parameter": 0.29, "slope_cm-1_per_GPa": 2.4, "kinetic_energy_and_motion": "O 86%; bends VO₄ groups"}, {"frequency_cm-1": 333, "symmetry": "Ag", "allowed_in": "Raman", "gruneisen_parameter": 0.42, "slope_cm-1_per_GPa": 3.5, "kinetic_energy_and_motion": "O 99%; bends VO₄ groups"}, {"frequency_cm-1": 344, "symmetry": "Bg", "allowed_in": "Raman", "gruneisen_parameter": 0.26, "slope_cm-1_per_GPa": 2.3, "kinetic_energy_and_motion": "O 84%; bends VO₄ groups"}, {"frequency_cm-1": 345, "symmetry": "Bu", "allowed_in": "infrared", "gruneisen_parameter": -0.24, "slope_cm-1_per_GPa": -2.1, "kinetic_energy_and_motion": "O 66%, Li 19%; bends VO₄ groups"}, {"frequency_cm-1": 369, "symmetry": "Bu", "allowed_in": "infrared", "gruneisen_parameter": 0.46, "slope_cm-1_per_GPa": 4.3, "kinetic_energy_and_motion": "O 57%, V 27%, Li 15%; bends VO₄ groups"}, {"frequency_cm-1": 373, "symmetry": "Bg", "allowed_in": "Raman", "gruneisen_parameter": 0.18, "slope_cm-1_per_GPa": 1.7, "kinetic_energy_and_motion": "Li 47%, O 46%"}, {"frequency_cm-1": 375, "symmetry": "Ag", "allowed_in": "Raman", "gruneisen_parameter": 0.11, "slope_cm-1_per_GPa": 1.0, "kinetic_energy_and_motion": "O 71%, V 23%; bends VO₄ groups"}, {"frequency_cm-1": 385, "symmetry": "Ag", "allowed_in": "Raman", "gruneisen_parameter": 0.34, "slope_cm-1_per_GPa": 3.3, "kinetic_energy_and_motion": "O 83%; bends VO₄ groups"}, {"frequency_cm-1": 388, "symmetry": "Bg", "allowed_in": "Raman", "gruneisen_parameter": 0.49, "slope_cm-1_per_GPa": 4.7, "kinetic_energy_and_motion": "Li 61%, O 37%"}, {"frequency_cm-1": 396, "symmetry": "Au", "allowed_in": "infrared", "gruneisen_parameter": 0.54, "slope_cm-1_per_GPa": 5.4, "kinetic_energy_and_motion": "O 61%, V 28%; bends VO₄ groups"}, {"frequency_cm-1": 409, "symmetry": "Bu", "allowed_in": "infrared", "gruneisen_parameter": 0.47, "slope_cm-1_per_GPa": 4.8, "kinetic_energy_and_motion": "Li 70%, O 20%"}, {"frequency_cm-1": 451, "symmetry": "Au", "allowed_in": "infrared", "gruneisen_parameter": 1.0, "slope_cm-1_per_GPa": 11.3, "kinetic_energy_and_motion": "Li 69%, O 31%"}, {"frequency_cm-1": 456, "symmetry": "Bg", "allowed_in": "Raman", "gruneisen_parameter": 1.5, "slope_cm-1_per_GPa": 17.1, "kinetic_energy_and_motion": "Li 71%, O 22%"}, {"frequency_cm-1": 482, "symmetry": "Ag", "allowed_in": "Raman", "gruneisen_parameter": 1.04, "slope_cm-1_per_GPa": 12.6, "kinetic_energy_and_motion": "Li 90%"}, {"frequency_cm-1": 483, "symmetry": "Bu", "allowed_in": "infrared", "gruneisen_parameter": 1.05, "slope_cm-1_per_GPa": 12.8, "kinetic_energy_and_motion": "Li 78%, O 20%"}, {"frequency_cm-1": 797, "symmetry": "Bu", "allowed_in": "infrared", "gruneisen_parameter": 0.21, "slope_cm-1_per_GPa": 4.3, "kinetic_energy_and_motion": "O 63%, V 36%; stretches V–O antisymmetrically"}, {"frequency_cm-1": 824, "symmetry": "Bg", "allowed_in": "Raman", "gruneisen_parameter": 0.43, "slope_cm-1_per_GPa": 8.9, "kinetic_energy_and_motion": "O 66%, V 33%; stretches V–O antisymmetrically"}, {"frequency_cm-1": 825, "symmetry": "Ag", "allowed_in": "Raman", "gruneisen_parameter": 0.31, "slope_cm-1_per_GPa": 6.4, "kinetic_energy_and_motion": "O 66%, V 34%; stretches V–O antisymmetrically"}, {"frequency_cm-1": 836, "symmetry": "Bu", "allowed_in": "infrared", "gruneisen_parameter": 0.39, "slope_cm-1_per_GPa": 8.1, "kinetic_energy_and_motion": "O 67%, V 33%; stretches V–O antisymmetrically"}, {"frequency_cm-1": 845, "symmetry": "Ag", "allowed_in": "Raman", "gruneisen_parameter": 0.34, "slope_cm-1_per_GPa": 7.3, "kinetic_energy_and_motion": "O 83%, V 17%; stretches V–O"}, {"frequency_cm-1": 845, "symmetry": "Au", "allowed_in": "infrared", "gruneisen_parameter": 0.36, "slope_cm-1_per_GPa": 7.6, "kinetic_energy_and_motion": "O 69%, V 31%; stretches V–O antisymmetrically"}, {"frequency_cm-1": 865, "symmetry": "Bu", "allowed_in": "infrared", "gruneisen_parameter": 0.36, "slope_cm-1_per_GPa": 7.8, "kinetic_energy_and_motion": "O 98%; stretches V–O symmetrically"}, {"frequency_cm-1": 882, "symmetry": "Ag", "allowed_in": "Raman", "gruneisen_parameter": 0.26, "slope_cm-1_per_GPa": 5.7, "kinetic_energy_and_motion": "O 82%, V 17%; stretches V–O"}], "bulk_modulus_GPa": 40, "percent_change_of_axes_for_1_percent_of_volume": {"a": 0.54, "b": 0.17, "c": 0.28}}, "ground_state": {"method": "r²SCAN", "program": "dft", "energy_above_hull_meV_per_atom": 0, "magnetic_order": "none"}, "notes_on_the_results": {"notes": ["The line at 91 cm⁻¹ moves too unevenly on the two sides to have a single slope. Squeezing and stretching give Grüneisen parameters of 4.32 and 2.34. Any other figure for such a line is the mean of the two sides', and counts as no value.", "A separate calculation of its harmonic spectrum, by frozen waves, found no imaginary mode at its own wavevectors."]}, "run_times": {"this_property": ["r²SCAN relaxation in a fixed cell, 9 runs (16 atoms, 150 k-points): from 13 s (3 steps) to 25 s (5 steps) on 16 vCPUs (AMD EPYC), summing to 2.6 min.", "r²SCAN DFPT Γ-point phonons with their ground state, 3 runs (16 atoms, 36 k-points): 36 to 40 s each on 16 vCPUs (Intel Xeon), summing to 1.9 min.", "Together these used 72 vCPU-minutes."]}}